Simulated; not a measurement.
{"material": "amorphous SiO₂/largely crystalline HfO₂ with an oxide layer of 50% Ca and 50% Na", "family": "dipole layers between amorphous silica and largely crystalline hafnia", "design": {"dopant": "Na", "codopant": "Ca", "share": 50}, "added_cations_1e14_per_cm2": {"Ca": 3.63, "Na": 3.63}, "method": "Learned potentials made this structure. NEP89 quenched the two films, and PET-MAD relaxed them, and then, with every mass set to 25 u, melted the middle of the stack at 5000 K, held it at 3200 K for 4.5 ps, cooled it to 1400 K in 9 ps and then to 100 K, and relaxed it. r²SCAN at 500 eV (PAW, Γ point, dipole correction) then relaxed it for up to 12 steps, towards 0.12 eV/Å. Atoms tagged 0 stayed where the potentials put them, and those tagged 2 moved as one body. The undoped stacks' and crystalline oxides' values were calculated beforehand in the DFT code, with the same PAW files. A threshold shift is the vacuum step of a blank, which is the same stack with a layer of HfO₂, less this stack's.", "check_against_measurements": "This method missed its check: for six elements, differences between mean shifts were 0.32 V off, where 0.25 was allowed and predicting no change gives 0.44. That supports a large change's direction, and not its size. The other quantities are unchecked. No measured shift was compared for Ca. No measured shift was compared for Na.", "limits": "There is no silicon channel, gate metal or fixed charge, and the layer was put at the interface by hand. The potentials have no explicit long-range electrostatics. PET-MAD's energies favour large dipoles more than r²SCAN's do, so it probably exaggerates differences between layers. The slab's free faces can set its gap. The melt's height is fixed by an assumed volume for each oxide, which the added thickness mostly repeats.", "note": "This is one small glass. Its step scatters from glass to glass by 0.6 to 1.2 V, depending on the layer, so only the mean of many is a prediction. A state's shares are as the DFT code divides it among the atoms, and another division would give other shares.", "zero_of_the_shifts": "The blank only adds HfO₂ to HfO₂, which should shift nothing, yet its vacuum step lies 0.26 ± 0.05 V from that of the stack with no layer, for an unknown cause. So the zero of these shifts is unsure by about that much, and those from the blank were mostly more negative than the measured ones.", "threshold_shift_of_all_cells_V": {"mean": -1.185, "standard_error": 0.087, "cells": 128, "mean_from_the_stack_with_no_layer": -0.92}, "r2SCAN": {"vacuum_step_hafnia_less_silica_eV": 1.064, "slab_gap_eV": 3.196, "highest_filled_state_shares": {"O": 0.95, "Si": 0.0, "Hf": 0.05, "Ca": 0.0, "Na": 0.0}, "lowest_empty_state_shares": {"O": 0.69, "Si": 0.26, "Hf": 0.0, "Ca": 0.01, "Na": 0.04}, "threshold_shift_V": -2.415, "largest_force_left_eV_per_angstrom": 0.105, "dopants": {"Ca": {"effective_coordination_number": 4.8, "oxygen_bond_angstrom": 2.326, "share_of_its_oxygens_on_Si": 0.61, "share_of_its_oxygens_on_Hf": 0.61}, "Na": {"effective_coordination_number": 4.73, "oxygen_bond_angstrom": 2.395, "share_of_its_oxygens_on_Si": 0.76, "share_of_its_oxygens_on_Hf": 0.33}}, "Si_O_Si_bridges": 41, "oxygens_on_one_Si": 14, "O_O_bonds": 0}, "structure_from_the_learned_potentials": {"cell_angstrom": [10.5, 10.5, 28.0], "elements": "O O O O Si O O Si O Si O Si O O O O O Si Si O O Si Si Si O Si O O O Si O O O Si Si O O O Si O Si O O Si O Si O O Si O O O O O Si O O O O O O Si O Si Si O O O Si O O Si O O Hf O O O O O Hf O Hf Hf O O O Hf Hf O Hf Hf O O Hf Hf O O O O O O O O O Hf O O Hf Hf O O O O O O O Hf O O O Hf Hf Hf O Hf Hf O O O Hf O O O Hf O O O Hf O Hf O Hf O Ca Ca O Na O O O Ca Na Na O Ca Na O", "tags": "11101010110011101010101001111111010100000111000000000001100111001111000111221212221211212222211111112212122121221211212111211122221221122111212211111111111111", "positions_angstrom": [[3.062, 4.994, 11.663], [7.825, 8.253, 9.629], [9.877, 2.26, 11.92], [5.884, 2.443, 5.408], [2.633, 4.685, 13.302], [0.564, 1.267, 5.323], [10.002, 4.494, 10.66], [8.22, 1.629, 8.208], [8.749, 5.902, 9.089], [4.023, 5.01, 10.362], [4.979, 0.571, 7.174], [3.121, 4.092, 7.591], [7.622, 3.706, 11.711], [0.804, 9.336, 9.605], [6.711, 7.119, 14.914], [8.508, 2.124, 5.169], [9.344, 10.055, 10.902], [9.2, 8.319, 5.786], [1.48, 8.07, 8.929], [8.0, 7.351, 5.18], [5.625, 1.134, 9.595], [5.835, 0.018, 8.427], [8.572, 8.61, 11.067], [1.862, 1.843, 8.686], [3.276, 1.653, 5.54], [4.426, 7.666, 9.02], [8.472, 2.381, 9.629], [3.148, 4.898, 8.992], [9.502, 7.173, 11.286], [5.587, 7.602, 15.929], [1.032, 4.51, 13.401], [0.752, 6.662, 9.408], [7.012, 6.582, 7.457], [9.968, 6.042, 10.173], [3.934, 6.487, 6.078], [2.972, 8.063, 9.572], [9.583, 1.3, 7.405], [5.411, 6.386, 5.384], [4.66, 1.943, 6.358], [0.157, 7.94, 5.136], [6.974, 6.236, 5.855], [3.259, 3.229, 13.695], [3.109, 2.012, 9.703], [8.995, 3.155, 11.001], [1.915, 0.639, 7.594], [9.534, 1.0, 5.802], [1.792, 3.168, 7.723], [2.84, 7.321, 5.219], [8.152, 7.243, 8.417], [7.395, 0.229, 8.02], [2.162, 9.77, 5.333], [4.149, 7.168, 7.52], [7.429, 4.682, 5.537], [3.195, 5.057, 6.303], [1.643, 8.293, 5.716], [1.128, 0.157, 12.029], [4.926, 6.392, 10.001], [9.048, 9.944, 5.535], [7.467, 2.858, 7.45], [7.718, 8.702, 12.387], [4.97, 3.658, 10.404], [7.464, 3.274, 13.362], [4.41, 3.12, 7.447], [1.981, 0.748, 5.949], [4.564, 2.006, 10.491], [0.66, 1.432, 9.707], [5.37, 9.012, 8.885], [10.169, 0.839, 18.075], [7.337, 3.072, 5.842], [9.196, 7.953, 7.389], [1.437, 8.235, 7.313], [0.412, 0.042, 10.621], [3.7, 4.192, 16.465], [2.374, 9.855, 17.668], [2.284, 0.501, 22.436], [0.531, 6.9, 22.86], [4.478, 1.354, 11.907], [2.287, 9.748, 20.851], [5.217, 6.298, 16.826], [5.785, 9.755, 20.848], [9.283, 0.502, 22.434], [5.784, 7.228, 21.049], [9.285, 4.069, 18.622], [5.784, 0.505, 22.432], [4.799, 0.558, 17.901], [4.56, 0.982, 14.989], [5.784, 1.978, 21.042], [10.4, 4.088, 15.165], [7.535, 8.342, 21.332], [7.535, 4.46, 22.805], [5.784, 5.755, 22.437], [0.536, 3.088, 21.334], [4.035, 4.459, 22.808], [0.626, 3.474, 19.134], [3.834, 10.06, 16.265], [2.451, 3.912, 18.261], [5.899, 8.987, 16.746], [7.528, 8.448, 19.222], [4.185, 3.175, 19.149], [9.087, 5.965, 18.195], [0.534, 4.458, 22.805], [9.285, 7.223, 21.039], [2.862, 5.998, 18.36], [7.537, 6.902, 22.859], [7.524, 3.248, 19.2], [7.535, 3.092, 21.331], [2.284, 7.221, 21.045], [9.626, 6.233, 15.294], [4.033, 8.34, 21.335], [9.086, 9.852, 18.689], [7.534, 9.71, 22.807], [0.533, 9.707, 22.802], [8.568, 4.276, 14.04], [2.284, 1.971, 21.044], [6.091, 2.992, 16.726], [0.23, 2.033, 15.102], [4.032, 6.9, 22.864], [10.1, 7.123, 16.956], [9.285, 1.974, 21.044], [2.134, 10.419, 15.214], [4.205, 8.358, 19.202], [2.246, 8.098, 18.619], [4.034, 3.091, 21.333], [4.684, 2.967, 15.222], [1.586, 7.5, 16.77], [5.902, 2.185, 18.476], [2.284, 5.751, 22.437], [5.784, 4.506, 20.85], [4.033, 1.651, 22.86], [4.035, 9.709, 22.809], [3.079, 6.12, 16.21], [7.533, 1.652, 22.857], [9.282, 9.751, 20.849], [4.03, 8.091, 15.518], [5.901, 9.499, 18.727], [9.285, 4.5, 20.847], [0.534, 1.649, 22.863], [0.349, 8.361, 19.162], [1.042, 0.918, 16.656], [7.294, 0.52, 18.695], [9.284, 5.754, 22.431], [9.093, 3.709, 16.698], [0.535, 8.337, 21.331], [2.286, 4.5, 20.852], [9.656, 0.771, 13.45], [7.246, 4.959, 16.015], [6.076, 3.837, 14.045], [6.173, 0.126, 12.998], [3.194, 5.85, 14.22], [2.323, 2.175, 17.236], [7.633, 1.705, 13.557], [2.777, 0.963, 13.348], [6.846, 4.356, 9.218], [1.3, 3.207, 11.407], [9.274, 8.89, 16.938], [8.364, 6.756, 13.542], [5.146, 5.925, 19.103], [1.232, 4.848, 16.512]]}, "structure_after_r2SCAN": {"cell_angstrom": [10.5, 10.5, 28.0], "elements": "O O O O Si O O Si O Si O Si O O O O O Si Si O O Si Si Si O Si O O O Si O O O Si Si O O O Si O Si O O Si O Si O O Si O O O O O Si O O O O O O Si O Si Si O O O Si O O Si O O Hf O O O O O Hf O Hf Hf O O O Hf Hf O Hf Hf O O Hf Hf O O O O O O O O O Hf O O Hf Hf O O O O O O O Hf O O O Hf Hf Hf O Hf Hf O O O Hf O O O Hf O O O Hf O Hf O Hf O Ca Ca O Na O O O Ca Na Na O Ca Na O", "tags": "11101010110011101010101001111111010100000111000000000001100111001111000111221212221211212222211111112212122121221211212111211122221221122111212211111111111111", "positions_angstrom": [[3.182, 5.067, 11.593], [7.811, 8.245, 9.621], [9.981, 2.289, 11.875], [5.884, 2.443, 5.408], [2.807, 4.807, 13.237], [0.564, 1.267, 5.323], [10.116, 4.5, 10.567], [8.22, 1.629, 8.208], [8.787, 5.909, 9.061], [4.114, 5.033, 10.3], [4.979, 0.571, 7.174], [3.121, 4.092, 7.591], [7.759, 3.811, 11.647], [0.889, 9.367, 9.612], [7.065, 7.193, 14.839], [8.508, 2.124, 5.169], [9.364, 10.076, 10.781], [9.2, 8.319, 5.786], [1.527, 8.09, 8.934], [8.0, 7.351, 5.18], [5.646, 1.152, 9.566], [5.835, 0.018, 8.427], [8.608, 8.641, 11.028], [1.862, 1.843, 8.686], [3.276, 1.653, 5.54], [4.464, 7.667, 9.009], [8.509, 2.392, 9.614], [3.19, 4.921, 8.966], [9.574, 7.212, 11.205], [5.935, 7.738, 15.808], [1.204, 4.648, 13.279], [0.809, 6.671, 9.352], [7.012, 6.582, 7.457], [10.031, 6.054, 10.121], [3.934, 6.487, 6.078], [3.02, 8.061, 9.573], [9.583, 1.3, 7.405], [5.411, 6.386, 5.384], [4.66, 1.943, 6.358], [0.157, 7.94, 5.136], [6.974, 6.236, 5.855], [3.437, 3.364, 13.65], [3.128, 2.023, 9.678], [9.103, 3.182, 10.957], [1.915, 0.639, 7.594], [9.534, 1.0, 5.802], [1.792, 3.168, 7.723], [2.84, 7.321, 5.219], [8.152, 7.243, 8.417], [7.395, 0.229, 8.02], [2.162, 9.77, 5.333], [4.149, 7.168, 7.52], [7.429, 4.682, 5.537], [3.195, 5.057, 6.303], [1.643, 8.293, 5.716], [1.15, 0.187, 12.032], [5.021, 6.399, 9.937], [9.048, 9.944, 5.535], [7.467, 2.858, 7.45], [7.81, 8.734, 12.37], [5.032, 3.664, 10.325], [7.64, 3.434, 13.318], [4.41, 3.12, 7.447], [1.981, 0.748, 5.949], [4.593, 2.034, 10.453], [0.665, 1.448, 9.692], [5.391, 9.014, 8.854], [10.552, 0.99, 17.956], [7.337, 3.072, 5.842], [9.196, 7.953, 7.389], [1.437, 8.235, 7.313], [0.436, 0.067, 10.625], [4.038, 4.398, 16.342], [2.756, 10.023, 17.579], [2.679, 0.616, 22.274], [0.926, 7.014, 22.698], [4.524, 1.398, 11.872], [2.682, 9.862, 20.689], [5.546, 6.467, 16.737], [6.18, 9.87, 20.686], [9.678, 0.617, 22.272], [6.179, 7.342, 20.887], [9.66, 4.197, 18.505], [6.179, 0.619, 22.27], [5.189, 0.672, 17.761], [4.817, 1.101, 14.846], [6.179, 2.092, 20.88], [10.69, 4.243, 15.117], [7.93, 8.456, 21.17], [7.93, 4.574, 22.643], [6.179, 5.869, 22.275], [0.931, 3.202, 21.172], [4.43, 4.573, 22.646], [1.011, 3.585, 18.969], [4.201, 10.184, 16.153], [2.832, 4.067, 18.15], [6.26, 9.137, 16.584], [7.921, 8.57, 19.049], [4.568, 3.31, 18.99], [9.415, 6.073, 18.035], [0.929, 4.572, 22.643], [9.68, 7.338, 20.877], [3.198, 6.136, 18.225], [7.932, 7.016, 22.697], [7.898, 3.375, 19.033], [7.93, 3.206, 21.169], [2.679, 7.335, 20.884], [9.975, 6.344, 15.209], [4.428, 8.454, 21.174], [9.464, 9.996, 18.55], [7.93, 9.824, 22.645], [0.928, 9.821, 22.64], [8.792, 4.398, 13.958], [2.679, 2.085, 20.882], [6.387, 3.096, 16.581], [0.595, 2.159, 14.987], [4.427, 7.015, 22.702], [10.467, 7.276, 16.863], [9.68, 2.088, 20.882], [2.434, 10.473, 15.146], [4.597, 8.478, 19.033], [2.623, 8.255, 18.497], [4.429, 3.205, 21.171], [4.92, 3.086, 15.149], [1.95, 7.665, 16.64], [6.279, 2.298, 18.344], [2.679, 5.865, 22.275], [6.179, 4.62, 20.688], [4.429, 1.765, 22.698], [4.431, 9.823, 22.647], [3.414, 6.3, 16.077], [7.928, 1.766, 22.695], [9.677, 9.865, 20.687], [4.396, 8.223, 15.352], [6.292, 9.615, 18.586], [9.68, 4.615, 20.686], [0.929, 1.763, 22.701], [0.703, 8.468, 18.991], [1.444, 1.063, 16.57], [7.688, 0.642, 18.54], [9.679, 5.868, 22.269], [9.392, 3.794, 16.584], [0.93, 8.451, 21.169], [2.682, 4.614, 20.69], [9.795, 0.926, 13.561], [7.536, 5.086, 16.015], [6.252, 4.013, 13.95], [6.281, 0.265, 13.04], [3.381, 6.015, 14.085], [2.784, 2.328, 17.017], [7.782, 1.862, 13.526], [2.845, 1.102, 13.343], [6.974, 4.335, 9.339], [1.398, 3.275, 11.424], [9.65, 9.039, 16.777], [8.672, 6.808, 13.486], [5.49, 6.03, 18.974], [1.555, 4.982, 16.394]]}, "run_times": ["melt and quench of 2 cells with the learned potential PET-MAD, 64 runs (158 atoms): 2,185 to 5,118 s each on 4 vCPUs (AMD EPYC, Intel Xeon).", "r²SCAN relaxation, 128 runs (158 atoms): 114 to 1,376 s each on 16 vCPUs (AMD EPYC, Intel Xeon).", "HSE06 single point, 4 runs (158 atoms): 381 to 628 s each on 16 vCPUs (AMD EPYC)."]}